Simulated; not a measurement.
{"formula": "MgZn2Te3", "space_group": "Cc", "property": "point defect", "of": {"defect": "interstitial Zn"}, "method": {"name": "r²SCAN+rVV10 supercell at one k-point, searched from several starting structures in PBEsol, corrected for its size, and set against HSE06's band edges", "program": "VASP 6.6.1, with our DFT code for the band edges and the permittivity, and pydefect 0.10.1 for the correction", "known_error": "This sort of defect wasn't checked systematically, but donors' levels deeper than 0.1 eV were 0.4 eV from measured ones on average, and anion vacancies' 0.6 eV; formation energies were 0.5 eV off for Schottky and Frenkel pairs, nearly all in halides, and a like calculation of neutral oxygen vacancies was 0.8 eV off."}, "notes": ["Charges from +2 to 0 were calculated, in a supercell of 48 atoms whose images lie 11.6 Å apart. There, at one mean-value k-point, away from Γ, VASP relaxed seven defect structures with PBEsol, and then, with r²SCAN+rVV10, the best at each charge that the defect held. A relaxation stops, often at its first step in the second functional, once it is predicted to gain under 4 meV more in the first or 8 meV in the second, and that gain is counted. One that runs out of steps may have up to 50 meV left. The size correction (after Kumagai and Oba) uses a static permittivity of 9.2 to 9.3 by axis.", "The remaining notes are on the crystal's structure and ground state.", "The gap in r²SCAN+rVV10 is typically 20 to 30% too narrow, by our tests.", "With spin–orbit coupling a gap in r²SCAN+rVV10 is usually too narrow, so it needn't be nearer the real one than the gap without."], "caution": "Some of these results are doubtful; see the notes after them.", "structure": {"cell": {"a": 7.594, "b": 13.187, "c": 7.57, "beta": 109.24}, "sites": [["Mg", "4a", 0, 0.0854, 0], ["Zn", "4a", 0.0005, 0.2537, 0.4993], ["Zn", "4a", 0.0011, 0.417, -0.0005], ["Te", "4a", 0.3681, 0.4094, 0.1139], ["Te", "4a", 0.3702, 0.2424, 0.6284], ["Te", "4a", 0.3875, 0.082, 0.1295]], "relaxed_in": "r²SCAN+rVV10", "starting_structure": "a calculated one from the Alexandria database"}, "values": {"host_band_gap_eV": 2.59, "stable_charges": [2, 0], "further_charges_may_be_stable": true, "transition_levels": [{"charges": "+2/0", "above_valence_band_eV": 1.22, "below_conduction_band_eV": 1.37}], "formation_energy_with_fermi_level_at_valence_band_top_eV": {"+2": -0.42, "+1": 0.86, "0": 2.02}, "formation_energy_with_fermi_level_in_mid_gap_eV": 2.02, "growth_for_these_energies": {"favours_the_defect": "most", "chemical_potentials_from_elements_at_0_K_eV": {"Zn": 0.0}, "in_equilibrium_with": ["the phases into which the crystal would decompose, in its place", "elemental Zn"]}, "opposite_growth": {"chemical_potentials_from_elements_at_0_K_eV": {"Zn": -0.98}, "in_equilibrium_with": ["the phases into which the crystal would decompose, in its place", "solid MgTe from the Materials Project", "solid ZnTe from the Materials Project", "solid MgTe₂ from the Materials Project"], "adds_to_formation_energy_eV": 0.98}, "capture_of_a_carrier": {"charge_before": 2, "captures": "electron", "zero_phonon_line_eV": 1.31, "relaxation_energy_eV": 0.38, "mean_phonon_energy_meV": null, "huang_rhys_factor": null, "classical_barrier_to_nonradiative_capture_eV": null, "emission_peak_if_radiative_eV": 0.93, "emission_width_at_300_K_eV": 0.33}}, "ground_state": {"method": "r²SCAN+rVV10", "program": "our DFT code", "energy_above_hull_meV_per_atom": 15, "magnetic_order": "none"}, "notes_on_the_results": {"notes": ["Aligned by the mean electrostatic potential, HSE06's valence-band top lies 0.27 eV below r²SCAN+rVV10's, and its conduction-band bottom 0.15 eV above r²SCAN+rVV10's, whose gap is 2.17 eV with the supercell's settings. These values leave out spin–orbit coupling, which narrows the ground state's gap by 0.25 eV. Unless it is said below, a deep level stays put while those edges move, so its depth changes by that edge's shift.", "The level (+2/0) takes more than one electron at once, but there the charge +1 lies 0.06 eV higher, so near that a negative U isn't shown.", "At a charge of +2, it has 4 Te at 2.66 to 2.71 Å, 2 Mg at 3.14 to 3.21 Å and 2 Zn at 3.14 to 3.23 Å. At a charge of 0, it has 2 Mg at 2.71 to 2.74 Å, 2 Zn at 2.71 Å and 5 Te at 3.05 to 3.25 Å.", "These energies put the crystal 15 meV per atom above its competing phases of other formulas, which is within the functional's error, so it is taken as level with them, which narrows the chemical potentials' range or fixes them.", "At a charge of +2 the defect can capture an electron from the conduction-band bottom, which frees 1.31 eV. The atoms then rearrange, by 42.2 amu^½ Å in mass-weighted distance, and give 0.38 eV to phonons, so the emission peaks at 0.93 eV. Of that relaxation, 0.04 eV is the correction for the cell's size, mostly for the ions' polarisation beyond it. The motion and its forces are only those within the cell. An atom moves by 1.5 Å or more, so that distance is too long if a like site lies nearer. By the forces that set off that motion, the phonons' mean energy is 13 meV, and so the Huang–Rhys factor is 29. That makes the band 0.16 eV wide at half its height in the cold, and 0.33 eV at 300 K. The two states' parabolas cross 0.58 eV up, which is the classical barrier to capture without light. Any error in HSE06's gap passes into these energies. This capture is at the level (+2/+1), 1.28 eV above the valence-band top and 1.31 eV below the conduction-band bottom. That isn't among the levels above, since the state at a charge of +1 misses being stable by 0.06 eV where it comes nearest. In that state, with one unpaired electron and 46% of the atoms' spin on one Zn, it has 2 Zn at 2.76 Å, 2 Mg at 2.87 to 2.90 Å and 6 Te at 2.96 to 3.34 Å. One pair of parabolas doesn't describe so long a move, so the phonons' energy, the Huang–Rhys factor and the barrier can't be trusted. In our tests in GaN, this method's emission peaks were 0.15 to 0.9 eV too low.", "No run was made at a negative charge, since the search stops where PBEsol shows no level of the defect's own for more electrons, so such a state isn't ruled out.", "With the Fermi level less than 0.21 eV above the valence-band top its energy is below zero, so it would form until it had pushed the Fermi level back.", "Each charge's spin was chosen at a k-point that splits degenerate levels, and in PBEsol unless another came close there, so a higher one may be the true one. Only its likeliest places were calculated, so a lower one may have been missed. Only the nearest neighbours are listed, so longer bonds may be left out. HSE06 often makes so wide a gap too narrow, by a few tenths of an eV or, in the widest, by over 2 eV, so levels may lie further from one edge or both than is given, and one just inside the true gap may be missed. The edges' error also passes into the formation energies of charged states, and of those with a shallow or localised carrier."]}, "run_times": {"this_property": ["Our DFT code, r²SCAN single point, 2 runs (12 atoms): 14 s (3×3×3 k-mesh) and 23 s (5×5×5 k-mesh) on 4 vCPUs.", "Our DFT code, r²SCAN single point with band energies, 3 runs (12 atoms): from 13 s (3×3×3 k-mesh, bands at 5 k-points) to 76 s (4×4×4 k-mesh, bands at 4 k-points) on 4 vCPUs, summing to 1.9 min.", "Our DFT code, HSE06 single point with band energies (12 atoms, 3×3×3 k-mesh, bands at 3 k-points): 2.2 min on 16 vCPUs (AMD EPYC).", "Our DFT code, r²SCAN DFPT Γ-point phonons, permittivity and Born charges with their ground state (12 atoms, 36 k-points, 6×6×6 k-mesh for the density and further k-points of its own for the field's response): 9 s on one H100 GPU.", "pydefect, finite-size charge corrections, 9 runs: 2 to 3 s each on 4 vCPUs, summing to 19 s.", "Its runs, timed or not, include those on the perfect crystal, and any on an element, but not those behind its hull of competing phases."]}}